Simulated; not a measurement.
{"formula": "MgGa3", "space_group": "Pmm2", "property": "plasma frequency and Fermi velocity", "method": {"name": "r²SCAN", "program": "The DFT code and BoltzTraP2 26.3.1", "known_error": "In our tests on 28 metals, its plasma frequencies missed the measured ones by 13% in the median and were mostly too high, most of all in the magnets Fe and FeSn, at 1.7 and 2.6 times the measured."}, "notes": ["BoltzTraP2 interpolated the bands from 2900 irreducible k-points. The sums over the Fermi surface are at 300 K, without spin–orbit coupling. The plasma frequency is Drude's, unscreened. All electrons are taken to have one mean free path λ, which isn't calculated. Correlations that make electrons heavier are left out."], "caution": "The crystal's structure or ground state is in some doubt; see the notes after the results.", "structure": {"cell": {"a": 3.276, "b": 4.702, "c": 4.752}, "sites": [["Mg", "1a", 0, 0, 0], ["Ga", "1b", 0, 0.5, 0.3577], ["Ga", "1c", 0.5, 0, 0.4978], ["Ga", "1d", 0.5, 0.5, 0.8423]], "relaxed_in": "r²SCAN", "starting_structure": "a calculated one from the Alexandria database"}, "values": {"plasma_frequency_eV": 9.65, "rms_fermi_velocity_1e5_m_per_s": 13.1, "resistivity_times_mean_free_path_1e-16_ohm_m2": 7.34, "lowest_plasma_frequency_eV": 8.58, "highest_plasma_frequency_eV": 10.27, "resistivity_times_mean_free_path_along_best_axis_1e-16_ohm_m2": 6.56, "resistivity_times_mean_free_path_along_worst_axis_1e-16_ohm_m2": 8.69}, "ground_state": {"method": "r²SCAN", "program": "dft", "energy_above_hull_meV_per_atom": 133, "magnetic_order": "none"}, "notes_on_the_results": {"notes": ["The plasma frequency is 10.27 eV along b, 10.02 along a and 8.58 along c, with a root mean square of 9.65. On their own k-mesh, these sums have 0.38 states per eV and atom at the Fermi level.", "The resistivity times λ is 6.56 × 10⁻¹⁶ Ω m² along b, 7.07 along a and 8.69 along c, with a harmonic mean of 7.34.", "The remaining notes are on the crystal's structure and ground state.", "Another structure of this formula, one from the Materials Project in space group Pm-3m, lies 54 meV per atom below the crystal."]}, "run_times": {"this_property": ["r²SCAN single point with band energies, 5 runs (4 atoms, 588 k-points): from 12 s (bands at 176 k-points) to 17 s (bands at 320 k-points) on 4 vCPUs (Intel Xeon), summing to 75 s.", "r²SCAN single point with band energies, 2 runs (4 atoms, 588 k-points): 12 s (bands at 1,106 k-points) and 28 s (bands at 2,900 k-points) on 16 vCPUs (Intel Xeon).", "BoltzTraP2, band interpolation and Boltzmann transport, 4 runs (4 atoms, 4 bands): from 7 s (176 irreducible k-points) to 63 s (2,900 irreducible k-points) on 4 vCPUs (AMD EPYC), summing to 90 s.", "Together these used 22 vCPU-minutes."]}}